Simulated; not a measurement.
{"formula": "Mn2Ga2Se5", "space_group": "P-3m1", "property": "refractive index and optical absorption", "method": {"name": "r²SCAN+rVV10 by independent particles, moved to HSE06's gap, without excitons, local fields, phonons or spin–orbit coupling", "program": "dft", "known_error": "We have no test on magnets, and in our tests on 54 other crystals with direct gaps over 1.2 eV, it missed the refractive index measured below the gap by 3% on average."}, "notes": ["HSE06 can hold up moments and open a false gap in a compound that is really a metal, as many with one d electron or a mixed valence are.", "The onsets share the error of HSE06's gap. In our tests on eight chalcogenides of divalent manganese, HSE06 missed the measured gap by 0.3 eV on average, and was about 1 eV too narrow in the one oxide.", "The remaining notes are on the crystal's structure and ground state.", "r²SCAN+rVV10 can choose the wrong magnetic order, or give one to a crystal that really has none."], "caution": "Some of these results are doubtful; see the notes after them.", "values": {"refractive_index_at_long_wavelengths": 2.77, "electronic_permittivity": 7.65, "refractive_index_at_589_nm": 3.08, "refractive_index_at_589_nm_by_polarisation": {"across c": 2.93, "along c": 3.38}, "birefringence_at_long_wavelengths": 0.196, "birefringence_at_589_nm": 0.453, "abbe_number": null, "onset_of_direct_absorption_at_1_per_μm_eV": 1.63, "onset_above_band_gap_eV": 0.9, "onset_of_direct_absorption_at_10_per_μm_eV": 2.6, "direct_absorption_at_589_nm_per_μm": 3.0, "efficiency_of_an_ideal_solar_cell_0.5_μm_thick_by_direct_absorption_percent": 10.7}, "structure": {"cell": {"a": 3.856, "c": 15.985}, "sites": [["Mn", "2d", "1/3", "2/3", 0.0983], ["Ga", "2d", "1/3", "2/3", 0.6702], ["Se", "1a", 0, 0, 0], ["Se", "2d", "1/3", "2/3", 0.3979], ["Se", "2d", "1/3", "2/3", 0.8153]], "relaxed_in": "r²SCAN+rVV10", "starting_structure": "a calculated one, made by putting other elements into a structure from the Materials Project or the Crystallography Open Database and relaxing it with the learned potential PET-OMat"}, "ground_state": {"method": "r²SCAN+rVV10", "program": "dft", "energy_above_hull_meV_per_atom": 19, "magnetic_order": "antiferromagnetic"}, "notes_on_the_results": {"notes": ["Every transition is moved up by 0.60 eV, which makes the least direct gap 1.01 eV, as in HSE06. The band gap in HSE06 is 0.73 eV, and without phonons nothing is absorbed between the two.", "The transition across r²SCAN+rVV10's least direct gap is forbidden or nearly so: its Kane energy 2|p|²/m is under 0.01 eV. The first transition at that point whose mean Kane energy is 1 eV or more lies 1.38 eV higher.", "Direct absorption that is under 1 per μm, but can still matter in a thick piece, begins at the least direct gap of 1.01 eV.", "Some polarisation reaches 1 per μm at 1.52 eV, and at 1.81 eV all of them do, a spread of 0.29 eV. By axis, it is first reached at 1.55 eV across c and 1.64 eV along c. In between, the strongest absorption falls back to 1.5 per μm, at 1.65 eV.", "Up to 8 eV, the mean ε₂, smoothed, has a peak of 13 at 5.4 eV.", "Light of 589 nm lies above the direct gap, so the index there is the real part of a complex one, which we haven't tested and which can change fast with the wavelength. The mean index rises by 0.1562 from 656 to 486 nm, for an Abbe number of 13.4, which doesn't count, since the crystal absorbs at or near those wavelengths.", "Sunlight (AM1.5G) offers 59.0 mA/cm² above the band gap of 0.73 eV, of which a film 500 nm thick on a mirror, with no reflection at its front, absorbs 26.9 by direct transitions. With only the radiative loss of a perfect absorber with that gap, a film's efficiency would be 10.7%. That is as uncertain as the absorption near the edge.", "The shift exceeds the gap that it corrects, so the strength of the absorption near the edge is uncertain. Where that absorption is strong, the index is uncertain too, even at long wavelengths. In a magnet one shift for all transitions is crude, and those within an ion's own shell, which colour many such crystals, are missing. Its magnetic order, with its orbitals, has less symmetry than the given structure, and so adds to any difference between polarisations. Domains, or warmth, would average that part out. Local fields would lower the index and the absorption most for light polarised perpendicular to its layers. In our tests on four layered semiconductors, that index less the one within the layers was 0.2 to 0.6 too high, so a large birefringence may be half the real one, and a small one many times too small or of the wrong sign.", "The order of its spins splits polarisations that the given structure makes alike, so the spread of the onsets is unsure, and the birefringence may owe something to that order.", "The remaining notes are on the crystal's structure and ground state.", "In its magnetic order, a distortion shifts atoms by up to 0.02 Å, which is averaged out in the structure that is given.", "Calculated moments can open a gap as narrow as this crystal's in one that is really a metal, as r²SCAN's do in TaSe₂, though a real gap may also be wider."]}, "run_times": {"this_property": ["HSE06 single point with band energies (18 atoms, 18 k-points, bands at 4 k-points, spin-polarised): 48 s on 16 vCPUs (AMD EPYC).", "PBEsol+U single point, 2 runs (18 atoms, 8 k-points, spin-polarised): 6 to 11 s each on 4 vCPUs (Intel Xeon).", "PBEsol+U search for the lowest filling of the orbitals (18 atoms, 8 k-points, spin-polarised, light settings): 43 s on 4 vCPUs (AMD EPYC).", "HSE06 single point with band energies (18 atoms, 18 k-points, bands at 4 k-points, spin-polarised): 8.1 min on 16 vCPUs (AMD EPYC).", "r²SCAN+rVV10 single point with independent-particle optics, 2 runs (18 atoms, 96 k-points, spin-polarised): 51 s (1 k-point for the optics, 43 empty bands) and 32 min (97 empty bands) on 16 vCPUs (AMD EPYC).", "Together these used 11 vCPU-hours."]}}